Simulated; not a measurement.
{"film": "amorphous In–Ga–Zn oxide (In:Ga:Zn = 5:1:6)", "defect": "one added H", "method": "Plane-wave PAW DFT in VASP 6.6.1, with the potentials In_d, Ga_d_GW, Zn, O and H, at 450 eV, in a periodic amorphous cell of about 72 metal atoms, made self-consistent at the one k-point (¼, ¼, ¼). Each run begins with a rough one in PBEsol, which in a charged cell gives a BRMIX warning, as it starts from neutral atoms. Every run is a single point at a structure that r²SCAN relaxed in our DFT code, in a cell that a learned potential had quenched. A defect's structure is a minimum from a search about one site. It needn't be the lowest there, nor its charge the stable one. The cell has one defect for about 100 O, and a uniform background cancels any charge. Its O are matched to the perfect film's by the least movement, which also names any vacant site, and a distance from the defect is from the nearest of that site and its H. r²SCAN and LAK are meta-GGAs, and HSE06 is a screened hybrid. A quadrupole coupling, as NMR sees it, is C_Q = eQV_zz/h, where V_zz is the largest principal value in size of the electric field gradient at the nucleus, with the atoms at rest and no spin. η is that tensor's asymmetry, from 0 to 1, and near 1 the sign of C_Q means little. Q is 2.85783 for ²H, −25.58 for ¹⁷O, 772 for ¹¹⁵In, 107 for ⁷¹Ga and 122 for ⁶⁷Zn, in mb (Pyykkö, Mol. Phys. 116, 1328, 2018), the last good to 8%. The cores are frozen, so their polarisation is left out. The atoms described are any H, any hydroxyl's O, the nearest metal to any H on metal and, where electrons are trapped, the nearby metal or pair of metals whose spheres gain most s electrons in r²SCAN. Beside an H, those must also match the metals that hold the electrons in our DFT code. If that leaves no O or no metal, the most changed one is added, which is that within 4 Å whose 1s level the defect moves most, up or down. In, Ga and Zn count as bonded to O within 2.65, 2.35 and 2.5 Å, and to H within 2.45, 2.2 and 2.25, and H to O within 1.3.", "film's_making": "The film is modelled by 7 cubic, periodic and stoichiometric cells of 162 atoms, with no surface and no hydrogen of their own. A learned potential cooled each from a melt, at 10 K/ps from 1,900 to 700 K, at no pressure. 1 more of this film's cells was dropped for beginning to crystallise. r²SCAN relaxed the cells to zero pressure, though a cube keeps a shear stress of about 1 GPa, and aged them: it put a vacancy (neutral, and +2) or a proton at each O, or a hydride beside each metal atom, relaxed, undid that and relaxed again, and kept any form that was over 0.04 eV lower with no O–O or metal–metal bond. A wider search can still find lower ones. A sputtered or ALD film isn't made so, and its structure may differ.", "known_errors": "Against PySCF's r²SCAN with all electrons in 11 small molecules, the gradients at In, Ga and Zn were on average 10 to 12% too small with the usual potentials, and 2 to 4% with semicore ones, which free the next s and p shells. With either they were about 4% too small at O, and 3% too large at H. In four cells of amorphous InGaZnO₄, semicore potentials raised In's by 10%, Ga's by 9% and Zn's by 4%. No value here is corrected for that. In five defects' cells with the usual potentials, a cutoff of 600 eV or four k-points moved an element's in r²SCAN by under 1% on average. No larger cell was tried, and no second code has repeated a film.", "lab_check": "Against seven measured couplings of Zn, Ga and O in crystalline oxides and hydroxides, r²SCAN's median miss was 20%, which misses our bar of 15%, LAK's 20% and HSE06's 18%. r²SCAN's were 20 to 26% too small at three Ga, 43% at the one Zn, and up to 17% too large at three O. With semicore potentials, which we tried afterwards, its median miss was 18%. We found none at In or H, or in a film.", "series": "Quadrupole couplings: added H atoms in amorphous In–Ga–Zn oxide (In:Ga:Zn = 5:1:6)", "cell": {"name": "cell 3, site 73", "atoms_with_no_defect": "In30 Ga6 Zn36 O90", "side_Å": 12.78, "film's_density_g/cm³": 6.14}, "charge": "+1", "hydrogen_is": "a hydroxyl", "atoms_within_4_Å_of_the_defect_or_described_below,_by_their_numbers_in_this_cell,_xyz_in_Å": "H 162: 0.00 0.00 0.00; O 155: -0.30 -0.17 -0.95; O 73: 0.40 0.39 1.49; Zn 52: -1.75 -1.57 -0.81; In 22: -0.95 1.79 -1.47; Ga 33: 2.09 -0.33 1.46; O 150: -2.00 -1.33 1.15; Zn 57: -0.41 -1.42 2.26; O 95: 1.31 -2.04 1.51; Zn 60: 0.39 2.30 1.82; O 105: 1.14 1.78 -2.12; Zn 55: 0.77 -2.94 -0.23; In 13: 1.56 -0.27 -2.66; O 112: -0.18 3.20 -0.03; O 158: 1.83 -2.27 -1.76; O 102: 3.45 -0.13 0.20; O 80: -1.07 -3.38 -0.51; O 100: -3.57 0.30 -0.59; In 26: -3.29 0.21 1.68; O 118: -2.32 -1.52 -2.69; In 3: 1.81 3.47 -0.79", "about_this_form": ["The film doesn't go back once this defect is undone, so its changes include a lasting rearrangement."], "nuclei": [{"nucleus": "²H of atom 162", "is": "a hydroxyl's H", "neighbours_(and_how_many_O_each_metal_has)": "nearest O at 1.014 and 1.59 Å; its O has Zn at 2.02 Å (4 O), In at 2.13 Å (5 O), In at 2.52 Å (6 O)", "C_Q_MHz": {"r²SCAN": 0.161, "LAK": 0.158, "HSE06": 0.161}, "η": {"r²SCAN": 0.07, "LAK": 0.07, "HSE06": 0.07}}, {"nucleus": "¹⁷O of atom 155", "is": "a hydroxyl's O", "neighbours_(and_how_many_O_each_metal_has)": "Zn at 2.02 Å (4 O), In at 2.13 Å (5 O), In at 2.52 Å (6 O); H at 1.014 Å", "from_the_defect_Å": 1.01, "in_the_perfect_film": "Zn at 1.93 Å (4 O), In at 2.08 Å (5 O), In at 2.19 Å (6 O)", "moved_from_there_Å": 0.24, "in_the_perfect_film_in_r²SCAN": {"C_Q_MHz": 4.22, "η": 0.72}, "C_Q_MHz": {"r²SCAN": 3.31, "LAK": -3.61, "HSE06": 3.37}, "η": {"r²SCAN": 0.98, "LAK": 0.9, "HSE06": 0.93}}, {"nucleus": "¹¹⁵In of atom 22", "is": "the most changed metal within 4 Å", "neighbours": "O at 2.11, 2.13, 2.16, 2.19 and 2.21 Å; nearest metal Zn at 3.17 Å", "from_the_defect_Å": 2.5, "in_the_perfect_film": "O at 2.08, 2.12, 2.18, 2.19 and 2.27 Å; nearest metal Zn at 3.20 Å", "moved_from_there_Å": 0.15, "in_the_perfect_film_in_r²SCAN": {"C_Q_MHz": 267, "η": 0.21}, "C_Q_MHz": {"r²SCAN": 284, "LAK": 280, "HSE06": 300}, "η": {"r²SCAN": 0.13, "LAK": 0.13, "HSE06": 0.14}}], "other_atoms_within_4_Å": {"columns": "the atom (and its neighbours), its distance from the defect in Å, C_Q in MHz in the perfect film in r²SCAN, the same here in r²SCAN, LAK and HSE06, and η here in r²SCAN", "rows": ["O 73 (GaZn2, was GaZn3) 1.59 4.50 2.58 2.39 2.72 0.71", "Zn 52 (4 O) 2.48 22.3 24.3 24.7 24.5 0.44", "Ga 33 (4 O) 2.57 22.5 -19.8 -19.6 -20.5 0.57", "O 150 (InZn3) 2.67 -1.94 2.25 -2.11 2.36 0.94", "Zn 57 (4 O) 2.70 26.0 31.5 32.0 31.8 0.27", "O 95 (InGaZn2) 2.86 -2.03 -2.06 -2.01 -2.11 0.22", "Zn 60 (4 O) 2.96 -19.2 21.1 21.5 21.6 0.57", "O 105 (In3Zn) 2.99 1.74 -2.19 -2.04 -2.38 0.89", "Zn 55 (4 O) 3.05 14.6 14.6 14.9 14.9 0.80", "In 13 (6 O) 3.09 108 213 212 225 0.58", "O 112 (In3Zn) 3.21 0.66 -0.80 -0.68 -0.97 0.60", "O 158 (In2Zn2) 3.40 -1.07 -1.51 -1.45 -1.62 0.47", "O 102 (In3Ga, was In2Ga) 3.46 -4.91 -3.69 -3.53 -3.81 0.38", "O 80 (InZn2) 3.58 -5.09 -5.13 -4.82 -5.40 0.81", "O 100 (In3Zn) 3.63 -1.18 -0.80 -0.81 -0.81 0.75", "In 26 (5 O) 3.70 -269 -269 -265 -285 0.58", "O 118 (GaZn3) 3.86 -2.56 -2.72 -2.60 -2.86 0.28", "In 3 (5 O) 3.99 189 -222 -221 -234 0.63"]}, "run_times": ["r²SCAN ground state, with core levels and field gradients, in VASP, 2 runs (162 to 163 atoms): 588 to 630 s each on 16 vCPUs (AMD EPYC, Intel Xeon).", "LAK ground state, with core levels and field gradients, in VASP (163 atoms): 770 s on 16 vCPUs (AMD EPYC).", "HSE06 ground state, with core levels and field gradients, in VASP (163 atoms): 4,104 s on 16 vCPUs (AMD EPYC)."]}